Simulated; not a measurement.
{"formula": "AgCuCdSnSe4", "space_group": "I-4", "property": "point defect", "of": {"defect": "Al on Sn's site"}, "method": {"name": "HSE06 supercell at one k-point, with the atoms held where r²SCAN+rVV10 left them after a search in PBEsol, and corrected for its size", "program": "VASP 6.6.1, with our DFT code for the band gap and the permittivities, our DFT code for the step to the valence-band top, and pydefect 0.10.1 for the correction", "known_error": "Only two deep acceptors' levels were checked, which were 0.06 and 0.13 eV deeper than measured; those tests had no host whose gap r²SCAN closes. Any check of this hybrid's levels against measurement, here or in the notes, used r²SCAN's step from the supercell's highest filled level to the valence-band top. None was repeated with the hybrid's own step, which is used here. That step is calculated in our DFT code, and is taken to be the same in VASP."}, "notes": ["Charges from +1 to −1 were calculated, in a supercell of 48 atoms whose images lie 11.0 Å apart. There, at one mean-value k-point, away from Γ, VASP relaxed eight defect structures with PBEsol, and then, with r²SCAN+rVV10, the best at each charge that the defect held. A relaxation stops, often at its first step in the second functional, once it is predicted to gain under 4 meV more in the first or 8 meV in the second, and that gain is counted. One that runs out of steps may have up to 50 meV left. The size correction (after Kumagai and Oba) uses a static permittivity of 12.7 to 14.7 by axis, from our DFT code's perturbation theory with r²SCAN. That functional gives this crystal next to no gap, so the permittivity is a rough one, from a coarse k-mesh that avoids the points of high symmetry.", "A shallow level's depth isn't the hybrid's own, since the model takes its mass and permittivity from the study in r²SCAN.", "The values leave out spin–orbit coupling.", "The remaining notes are on the crystal's structure and ground state.", "r²SCAN+rVV10 puts Cu's and Ag's filled d levels too high, so such a compound's gap is typically 0.6 to 1.1 eV too narrow, and can close."], "caution": "Some of these results are doubtful; see the notes after them.", "values": {"host_band_gap_eV": 0.61, "stable_charges": [0, -1], "transition_levels": [{"charges": "0/-1", "above_valence_band_eV": 0.03, "below_conduction_band_eV": 0.58, "kind": "shallow acceptor"}]}, "structure": {"cell": {"a": 5.824, "c": 12.162}, "sites": [["Ag", "2a", 0, 0, 0], ["Cu", "2c", 0, 0.5, 0.25], ["Cd", "2b", 0, 0, 0.5], ["Sn", "2d", 0, 0.5, 0.75], ["Se", "8g", 0.2362, 0.2599, 0.1341]], "relaxed_in": "r²SCAN+rVV10", "starting_structure": "a calculated one from the Open Quantum Materials Database"}, "ground_state": {"method": "r²SCAN+rVV10", "program": "our DFT code", "energy_above_hull_meV_per_atom": 24, "magnetic_order": "none"}, "notes_on_the_results": {"notes": ["VASP then ran HSE06 on two of the defect's structures and on the perfect cell, with the atoms held. Those are the states that were stable in r²SCAN or might become so, and the hybrid hasn't tested any other charge. The valence-band top is the perfect cell's highest level, moved by HSE06's own step from its k-point to the true top, and the gap of 0.6 eV is HSE06's by our DFT code. The step from the perfect cell's highest filled level to the valence-band top is 0.29 eV, by two HSE06 runs in our DFT code on r²SCAN+rVV10's structures: the perfect supercell at its one k-point, and the crystal's own cell on a k-mesh. Having only one k-point shifts that level, usually downwards through the exact exchange, and counting the step from it cancels that error.", "As the Fermi level rises through the gap, the defect's charge goes from 0 to −1. (0/−1) is shallow: no deeper state of its hole was found, and a hydrogen-like model with a calculated band mass of 0.4 free-electron masses binds it by roughly 0.028 eV. No positive state was found to be stable in the gap.", "Counting from the valence-band top, the study from r²SCAN+rVV10's energies, in the same gap, has (0/−1) shallow, about 0.028 eV from the valence-band top by a hydrogen-like model.", "At a charge of −1, it has 4 Se at 2.41 Å, where Sn had 4 Se at 2.58 Å.", "With so narrow a gap in r²SCAN the bands are far from parabolic, so the band mass is rough, and so is a shallow level's depth. Only the nearest neighbours are listed, so longer bonds may be left out."]}, "run_times": {"this_property": ["Our DFT code, r²SCAN single point, 2 runs (8 atoms): 13 s (4×4×4 k-mesh) and 39 s (432 k-points) on 4 vCPUs (AMD EPYC).", "Our DFT code, r²SCAN single point with band energies, 2 runs (8 atoms, 245 k-points): 19 s (bands at 150 k-points) and 34 s (bands at 542 k-points) on 16 vCPUs (AMD EPYC).", "Our DFT code, r²SCAN single point with band energies, 2 runs (8 atoms): 13 s (5×5×5 k-mesh, bands at 4 k-points) and 25 s (245 k-points, bands at 3 k-points) on 4 vCPUs (AMD EPYC).", "Our DFT code, HSE06 single point, 2 runs (8 atoms, 75 k-points): 51 to 62 s each on 16 vCPUs (AMD EPYC).", "Our DFT code, HSE06 single point with band energies (8 atoms, 75 k-points, bands at 3 k-points): 1.8 min on 16 vCPUs (AMD EPYC).", "Our DFT code, r²SCAN DFPT permittivity and Born charges with their ground state (8 atoms, 4×4×4 k-mesh): 3.4 min on 16 vCPUs (AMD EPYC).", "Our DFT code, r²SCAN DFPT Γ-point phonons with their ground state (8 atoms, 4×4×4 k-mesh): 12 min on 16 vCPUs (AMD EPYC).", "pydefect, finite-size charge corrections, 8 runs: 2 to 3 s each on 4 vCPUs (AMD EPYC), summing to 17 s.", "Our DFT code, HSE06 single point of the perfect supercell for the step to the valence-band top (48 atoms, 1 k-point): 58 s on 16 vCPUs (Intel Xeon).", "Our DFT code, HSE06 single point with band edges for the step to the valence-band top (8 atoms, 100 k-points): 22 s on 16 vCPUs (Intel Xeon).", "Its runs, timed or not, include those on the perfect crystal, and the semilocal search for the defect's structures."]}}